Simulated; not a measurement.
{"formula": "Ti3NbN4", "space_group": "Pm-3m", "property": "a calculation that gave no result", "of": {"calculation": "a core-hole calculation", "settings": {"element": "Ti", "functional": "hse06"}}, "method": {"name": "a core-hole calculation in HSE06, for the crystal as relaxed in r²SCAN", "program": "dft"}, "structure": {"cell": {"a": 4.285}, "sites": [["Ti", "3c", 0, 0.5, 0.5], ["Nb", "1a", 0, 0, 0], ["N", "1b", 0.5, 0.5, 0.5], ["N", "3d", 0.5, 0, 0]], "relaxed_in": "r²SCAN", "starting_structure": "an ordered model of a disordered alloy, made by putting other elements into a structure from the Materials Project or the Crystallography Open Database and relaxing it with the learned potential PET-OMat"}, "ground_state": {"method": "r²SCAN", "program": "dft", "energy_above_hull_meV_per_atom": 61, "magnetic_order": "none"}, "notes_on_the_results": {"notes": ["The DFT code gave no binding energy, since with the hole the supercell's moments or occupations changed by more than it allows for a hole."]}, "run_times": {"this_calculation": ["HSE06 single point (8 atoms, 432 k-points): 33 s on 16 vCPUs (AMD EPYC).", "HSE06 ΔSCF core-level binding energy from a ground state and a spin-polarised core-hole run, with its final state rejected (64 atoms, 54 k-points): 37 min on 32 vCPUs (AMD EPYC).", "Together these used 20 vCPU-hours."]}}